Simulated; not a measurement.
{"formula": "Er2Zn(SO4)2(TeO3)2", "space_group": "P-1", "property": "band gap", "method": {"name": "HSE06, without phonons or spin–orbit coupling, but for the values that name the coupling", "program": "our DFT code"}, "notes": ["Real 4f levels can lie within the gap, and absorb light below it.", "Coordinates of k are in the reciprocal axes of the conventional cell.", "The remaining notes are on the crystal's structure and ground state.", "Er is calculated as trivalent, with its 4f electrons held in the core, so their moment and levels are left out. Its PAW file is pslibrary's, regenerated with an added f projector that was set by agreement with VASP.", "The ground state's values with spin–orbit coupling are our DFT code's without it, plus the changes that VASP finds in r²SCAN, since our DFT code can't add it with our PAW files that hold 4f electrons in the core."], "structure": {"cell": {"a": 5.221, "b": 7.757, "c": 8.036, "alpha": 64.29, "beta": 73.23, "gamma": 85.42}, "sites": [["Er", "2i", 0.0774, 0.2521, 0.5178], ["Zn", "1a", 0, 0, 0], ["Te", "2i", 0.4848, 0.7249, 0.1632], ["S", "2i", 0.2411, 0.7542, 0.7475], ["O", "2i", 0.1079, 0.5919, 0.7502], ["O", "2i", 0.1349, 0.7699, 0.9304], ["O", "2i", 0.1788, 0.926, 0.5857], ["O", "2i", 0.2466, 0.559, 0.3967], ["O", "2i", 0.2486, 0.923, 0.1696], ["O", "2i", 0.2778, 0.1949, 0.7448], ["O", "2i", 0.4678, 0.2677, 0.2882]], "relaxed_in": "r²SCAN", "starting_structure": "a calculated one from the Materials Project"}, "values": {"band_gap_eV": 5.83, "gap_type": "indirect", "valence_top_at": "zone-boundary point k = (0, 0, 0.5)", "conduction_bottom_at": "zone-boundary point k = (0.5, −0.5, 0)", "least_direct_gap_eV": 5.96, "least_direct_gap_at": "zone-boundary point k = (0.5, 0, 0.5)", "band_gap_with_spin_orbit_eV": 5.79, "least_direct_gap_with_spin_orbit_eV": 5.91}, "ground_state": {"method": "r²SCAN", "program": "our DFT code", "energy_above_hull_meV_per_atom": 0, "band_gap_eV": 4.59, "band_gap_with_spin_orbit_eV": 4.55, "magnetic_order_without_4f_moments": "none"}, "notes_on_the_results": {"notes": ["The gap with spin–orbit coupling is HSE06's, less the 0.04 eV that the coupling takes from the gap in VASP's r²SCAN on this structure. That is only an estimate. The least direct gap with it is estimated in the same way. The coupling can't be added in our DFT code, since our PAW files with 4f electrons in the core are only scalar-relativistic."], "on_the_method": {"known_error": "In our tests on crystals other than halides to which it gave 4 to 6 eV, HSE06 missed 14 measured band gaps by 0.4 eV on average, nearly always too narrow, and 28 edges of absorption by as much, either way."}}, "run_times": {"this_property": ["Our DFT code, HSE06 single point with band energies (21 atoms, 36 k-points, bands at 7 k-points): 4.9 min on 16 vCPUs (AMD EPYC)."]}}